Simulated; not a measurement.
{"formula": "Cu2CdGeS4", "space_group": "I-42m", "property": "large polarons", "method": {"name": "r²SCAN, by Fröhlich's model and Feynman's solution of it, from the band masses, the Born charges and the vibrations at Γ", "program": "dft", "known_error": "In our tests on six simple semiconductors and halides, the electrons' coupling lay within 20% of the value that follows from measurements in five (listed by Devreese, arXiv:cond-mat/0004497) and was half of it in CuCl (whose measured phonon we took from memory), and holes, edges of d or f bands and compounds of Pb, Bi or Po weren't tested."}, "notes": ["Masses are in electron masses, at the polar phonons' energy from each band edge, and α is the Fröhlich coupling. The model leaves out short-range forces, which can trap a carrier whatever its α.", "The remaining notes are on the crystal's structure and ground state.", "r²SCAN puts Cu's and Ag's filled d levels too high, so such a compound's gap is typically 0.6 to 1.1 eV too narrow, and can close."], "caution": "Some of these results are doubtful; see the notes after them.", "values": {"electron_frohlich_coupling": 0.25, "electron_polaron_binding_meV": 7.9, "electron_polaron_mass_m_e": 0.15, "hole_frohlich_coupling": 0.612, "hole_polaron_binding_meV": 19, "hole_polaron_mass_m_e": 1.0, "mean_longitudinal_polar_phonon_meV": 31}, "structure": {"cell": {"a": 5.495, "c": 10.474}, "sites": [["Cu", "4d", 0, 0.5, 0.25], ["Cd", "2a", 0, 0, 0], ["Ge", "2b", 0, 0, 0.5], ["S", "8i", 0.2267, 0.2267, 0.3663]], "relaxed_in": "r²SCAN", "starting_structure": "a calculated one from the Alexandria database"}, "ground_state": {"method": "r²SCAN", "program": "dft", "energy_above_hull_meV_per_atom": 0, "magnetic_order": "none"}, "notes_on_the_results": {"notes": ["ε∞ is 8.14 and ε₀ is 10.8, and 1/ε∞ − 1/ε₀, as a mean over directions, is 0.0306. The longitudinal polar modes that screen most lie between 13 and 48 meV. One mean stands for them only roughly.", "Electrons, at Γ: the conductivity mass is 0.15, and α uses ⟨√m⟩² = 0.14. Summed over the polar modes, α is 0.25, and with a mean phonon of 31 meV the length √(ħ/2mω) is 29.1 Å. The polaron is bound by 7.9 meV, and its mass is 0.15.", "Holes, at Γ: the conductivity mass is 0.90, and α uses ⟨√m⟩² = 0.88, over 3 bands. Summed over the polar modes, α is 0.61, and with a mean phonon of 32 meV the length √(ħ/2mω) is 11.7 Å. The polaron is bound by 19.5 meV, and its mass is 1.0. By direction and band, the masses run from about 0.15 to 3.7 or more, so one mass stands for them only roughly.", "Each band within 0.12 eV of an edge is calculated out to 0.4 Å⁻¹ from it, and interpolated smoothly between the calculated directions. The conductivity mass is from the carriers' mean squared speed in those bands, by Boltzmann's weights. Their kT is set to two fifths of the phonons' energy, so that a parabolic band's current would be carried at that energy.", "For the coupling and the range of masses, a band is taken as a parabola in each direction, which understates α and the polaron's mass where it flattens further out. Where it doesn't reach the phonons' energy, the parabola is fitted where it comes nearest to that, and is rough. In the coupling, a split-off band counts by its Boltzmann factor at 300 K, or is left out if it's over 0.04 eV away and flat in some direction. A polaron's mass is the conductivity mass times the factor that Feynman's whole solution gives for the ellipsoid that best fits its band.", "With so narrow a calculated gap, ε∞ and a light band's mass can be far off, and the polarons' values with them."]}, "run_times": {"this_property": ["r²SCAN DFPT Γ-point phonons, permittivity and Born charges with their ground state (8 atoms, 245 k-points, further k-points of its own for the field's response): 57 s on 16 vCPUs (AMD EPYC).", "r²SCAN single point with band energies (8 atoms, 147 k-points, bands at 49 k-points): 9 s on 4 vCPUs (AMD EPYC).", "Together these used 16 vCPU-minutes."]}}